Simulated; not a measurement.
{"formula": "Pb(H2SO4)(HSO4)2", "space_group": "P-1", "property": "electric field gradients and quadrupole couplings", "method": {"name": "r²SCAN+rVV10", "program": "dft", "known_error": "In our tests on 74 crystals, 83 quadrupole couplings of various elements lay typically 10% from the measured ones, and within 25% four times in five, though small ones can be far off."}, "notes": ["The gradients are for atoms at rest. Vzz is the tensor's principal value of largest size. A coupling is the size of eQVzz/h, for the isotope's tabulated quadrupole moment Q (Stone, IAEA, INDC(NDS)-0833, 2021). A site's number counts its element's sites in the structure's order.", "Spin–orbit coupling is left out, which can move the gradients at and beside Pb. In our tests it moved some heavy elements' by next to nothing, and Bi's in Bi₂Se₃ by over half.", "We haven't compared a gradient at Pb with measurement, so the known error doesn't cover it.", "Our tests had no ²H. Where water or a CH₃, NH₃ or NH₄ group turns, a measured coupling is an average, and can be far smaller.", "The remaining notes are on the crystal's structure and ground state.", "The gap in r²SCAN+rVV10 is typically 20 to 30% too narrow, by our tests.", "With spin–orbit coupling a gap in r²SCAN+rVV10 is usually too narrow, so it needn't be nearer the real one than the gap without."], "caution": "Some of these results are doubtful; see the notes after them.", "structure": {"cell": {"a": 6.048, "b": 8.433, "c": 9.925, "alpha": 81.51, "beta": 83.32, "gamma": 70.95}, "sites": [["Pb", "2i", 0.0018, 0.2645, 0.4368], ["H", "2i", 0.017, 0.9724, 0.8692], ["H", "2i", 0.2528, 0.5822, 0.1181], ["H", "2i", 0.4458, 0.2175, 0.6731], ["H", "2i", 0.4961, 0.1543, 0.0754], ["S", "2i", 0.1229, 0.2241, 0.0568], ["S", "2i", 0.3426, 0.9897, 0.685], ["S", "2i", 0.383, 0.5417, 0.3145], ["O", "2i", 0.0119, 0.7167, 0.0607], ["O", "2i", 0.0424, 0.3214, 0.1711], ["O", "2i", 0.1454, 0.0365, 0.1054], ["O", "2i", 0.1635, 0.9717, 0.6065], ["O", "2i", 0.1768, 0.5021, 0.3872], ["O", "2i", 0.2914, 0.9457, 0.8323], ["O", "2i", 0.303, 0.1832, 0.6585], ["O", "2i", 0.3468, 0.7216, 0.3213], ["O", "2i", 0.3763, 0.2107, 0.0057], ["O", "2i", 0.3967, 0.5104, 0.1634], ["O", "2i", 0.3969, 0.5702, 0.6375], ["O", "2i", 0.4175, 0.099, 0.3572]], "relaxed_in": "r²SCAN+rVV10", "starting_structure": "a guess, made by putting other elements into another crystal's structure, and relaxing or resizing it with learned potentials"}, "values": {"sites": {"Pb": {"Vzz_1e21_V_per_m2": -4.68, "asymmetry": 0.6}, "H1": {"Vzz_1e21_V_per_m2": 2.53, "asymmetry": 0.15, "isotope": "2H", "quadrupole_coupling_size_MHz": 0.175, "highest_NQR_line_MHz": 0.138}, "H2": {"Vzz_1e21_V_per_m2": 2.94, "asymmetry": 0.16, "isotope": "2H", "quadrupole_coupling_size_MHz": 0.203, "highest_NQR_line_MHz": 0.16}, "H3": {"Vzz_1e21_V_per_m2": 2.07, "asymmetry": 0.21, "isotope": "2H", "quadrupole_coupling_size_MHz": 0.143, "highest_NQR_line_MHz": 0.115}, "H4": {"Vzz_1e21_V_per_m2": 2.49, "asymmetry": 0.17, "isotope": "2H", "quadrupole_coupling_size_MHz": 0.172, "highest_NQR_line_MHz": 0.137}, "S1": {"Vzz_1e21_V_per_m2": -4.74, "asymmetry": 0.56, "isotope": "33S", "quadrupole_coupling_size_MHz": 7.95, "highest_NQR_line_MHz": 4.18}, "S2": {"Vzz_1e21_V_per_m2": 4.06, "asymmetry": 0.36, "isotope": "33S", "quadrupole_coupling_size_MHz": 6.81, "highest_NQR_line_MHz": 3.48}, "S3": {"Vzz_1e21_V_per_m2": 3.52, "asymmetry": 0.34, "isotope": "33S", "quadrupole_coupling_size_MHz": 5.91, "highest_NQR_line_MHz": 3.01}, "O1": {"Vzz_1e21_V_per_m2": 13.2, "asymmetry": 0.11, "Vzz_axis": "towards a neighbouring S", "isotope": "17O", "quadrupole_coupling_size_MHz": 8.17, "highest_NQR_line_MHz": 2.45}, "O2": {"Vzz_1e21_V_per_m2": 12.9, "asymmetry": 0.08, "Vzz_axis": "towards a neighbouring S", "isotope": "17O", "quadrupole_coupling_size_MHz": 7.97, "highest_NQR_line_MHz": 2.39}, "O3": {"Vzz_1e21_V_per_m2": 14.8, "asymmetry": 0.94, "Vzz_axis": "at 51° to the line to its nearest atom, an H", "isotope": "17O", "quadrupole_coupling_size_MHz": 9.18, "highest_NQR_line_MHz": 2.45}, "O4": {"Vzz_1e21_V_per_m2": 13.3, "asymmetry": 0.19, "Vzz_axis": "towards a neighbouring S", "isotope": "17O", "quadrupole_coupling_size_MHz": 8.25, "highest_NQR_line_MHz": 2.46}, "O5": {"Vzz_1e21_V_per_m2": 13.5, "asymmetry": 0.15, "Vzz_axis": "towards a neighbouring S", "isotope": "17O", "quadrupole_coupling_size_MHz": 8.38, "highest_NQR_line_MHz": 2.5}, "O6": {"Vzz_1e21_V_per_m2": 13.1, "asymmetry": 0.25, "Vzz_axis": "towards a neighbouring S", "isotope": "17O", "quadrupole_coupling_size_MHz": 8.1, "highest_NQR_line_MHz": 2.4}, "O7": {"Vzz_1e21_V_per_m2": 14.8, "asymmetry": 0.8, "Vzz_axis": "at 49° to the line to its nearest atom, an H", "isotope": "17O", "quadrupole_coupling_size_MHz": 9.14, "highest_NQR_line_MHz": 2.5}, "O8": {"Vzz_1e21_V_per_m2": 13.2, "asymmetry": 0.09, "Vzz_axis": "towards a neighbouring S", "isotope": "17O", "quadrupole_coupling_size_MHz": 8.2, "highest_NQR_line_MHz": 2.46}, "O9": {"Vzz_1e21_V_per_m2": 15.3, "asymmetry": 0.77, "Vzz_axis": "at 46° to the line to its nearest atom, an H", "isotope": "17O", "quadrupole_coupling_size_MHz": 9.49, "highest_NQR_line_MHz": 2.6}, "O10": {"Vzz_1e21_V_per_m2": 15.1, "asymmetry": 0.87, "Vzz_axis": "at 48° to the line to its nearest atom, an H", "isotope": "17O", "quadrupole_coupling_size_MHz": 9.32, "highest_NQR_line_MHz": 2.52}, "O11": {"Vzz_1e21_V_per_m2": 13.8, "asymmetry": 0.02, "Vzz_axis": "towards a neighbouring S", "isotope": "17O", "quadrupole_coupling_size_MHz": 8.56, "highest_NQR_line_MHz": 2.57}, "O12": {"Vzz_1e21_V_per_m2": 13.5, "asymmetry": 0.14, "Vzz_axis": "towards a neighbouring S", "isotope": "17O", "quadrupole_coupling_size_MHz": 8.34, "highest_NQR_line_MHz": 2.49}}}, "ground_state": {"method": "r²SCAN+rVV10", "program": "dft", "energy_above_hull_meV_per_atom": 5, "magnetic_order": "none"}, "notes_on_the_results": {"notes": ["By Löwdin's projections, O10's p orbital along the axis of Vzz holds 1.38 electrons, and the two across it 1.79 each on average; O3's p orbital along the axis of Vzz holds 1.38 electrons, and the two across it 1.79 each on average; O9's p orbital along the axis of Vzz holds 1.37 electrons, and the two across it 1.79 each on average. These counts move charge from anions to cations, so they compare only between sites with like neighbours, and to about 0.03 electron. In our tests such counts followed large changes of a gradient, but not always those of about 10%.", "Where the asymmetry is near 1, Vzz's sign and axis say little."]}, "run_times": {"this_property": ["r²SCAN+rVV10 single point with electric field gradients (40 atoms, 90 k-points): 40 s on 16 vCPUs (Intel Xeon).", "r²SCAN+rVV10 single point (40 atoms, 90 k-points): 57 s on 16 vCPUs (Intel Xeon).", "Together these used 26 vCPU-minutes."]}}